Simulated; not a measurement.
{"formula": "ScMg2", "space_group": "C2/m", "property": "altermagnetism and spin splitting", "method": {"name": "r²SCAN", "program": "dft", "known_error": "Its classing of a given order agreed with a second analysis for all 137 antiferromagnets in our tests, so it is as sure as the calculated order and structure."}, "notes": ["The remaining notes are on the crystal's structure and ground state.", "r²SCAN can give a metal moments that are too large, or that the real one lacks, and can choose the wrong order."], "caution": "The crystal's structure or ground state is in some doubt; see the notes after the results.", "values": {"is_altermagnet": false, "largest_spin_moment_within_a_sphere_μB": 0.4}, "structure": {"cell": {"a": 11.746, "b": 3.222, "c": 7.684, "beta": 105.22}, "sites": [["Sc", "4i", 0.1397, 0, 0.0293], ["Mg", "4i", 0.1926, 0, 0.6374], ["Mg", "4i", 0.4726, 0, 0.6943]], "relaxed_in": "r²SCAN", "starting_structure": "a calculated one from the Alexandria database"}, "ground_state": {"method": "r²SCAN", "program": "dft", "energy_above_hull_meV_per_atom": 16, "magnetic_order": "antiferromagnetic"}, "notes_on_the_results": {"notes": ["In the calculated order, spins are parallel out to 6.44 Å, and opposed in half of the Sc–Sc pairs at 7.19 Å and in none at 7.61 Å. The real crystal's pattern can be another.", "It isn't an altermagnet, since a translation takes one spin's atoms to the other's, which makes the two spins' bands the same at every k-point. None of the orders that were searched is one.", "The remaining notes are on the crystal's structure and ground state.", "Another structure of this formula, one built by analogy in space group I4/mmm, lies 10 meV per atom below the crystal."]}}